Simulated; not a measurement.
{"formula": "CoIrF6", "space_group": "R-3", "property": "phonon spectrum", "method": {"name": "harmonic phonons by finite displacements in r²SCAN+U", "program": "The DFT code for the forces and phonopy 4.13 for the interpolation, with our own scripts for the force constants and sums", "known_error": "In our tests of r²SCAN on magnetic insulators, mostly with a U, the highest optical frequency at Γ, without any longitudinal shift, was typically 1% from the measured one and at worst 35% (17 crystals), and the entropy, which lacks the spins' part, up to 22% too low (4)."}, "notes": ["The force constants are from frozen waves at 8 distinct wavevectors, on a superlattice that is at least 9 Å across.", "Its magnetic state has less symmetry than its space group, as has any distortion that comes with it, which can split modes, and where it makes two kinds of one named point, the softer is listed.", "The LO–TO splitting is from Born charges and ε∞ found by perturbation theory with PBEsol+U, on the crystal as relaxed in PBEsol+U, with a U of 3.32 eV on Co and 2.5 eV on Ir, so the longitudinal modes and the highest frequency are less sure than the rest.", "The optical frequencies at Γ are without the shift of the longitudinal modes.", "On a superlattice under 10 Å across the displacements may be off by 5% or more, since it has few of the long waves on which they rest.", "The sums over the modes are given whether or not the crystal survives to each temperature, and leave out anharmonicity, thermal expansion and the spins' part.", "An instability between the calculated wavevectors could be missed, as could a weak one to a uniform strain.", "The Debye temperature is that of a Debye spectrum with the same mean frequency, and can lie far from the usual one, which rests on the sound waves.", "The dispersion's lines are in the reciprocal axes of the conventional cell, and run from Γ up to the wave that doubles the primitive cell. A point with * is interpolated, which is least sure for the lowest branches, and can make a real mode imaginary. At ζ = 0 the longitudinal modes have their shift for that direction. On a superlattice under 10 Å across, a low mode with * can be off by half or more, as one was in our test of HfVGe. The moments make some equivalent directions unlike. Each line is only one of those, and its indices don't say which.", "Wavevectors q are in the reciprocal axes of the conventional cell.", "The values leave out spin–orbit coupling.", "The remaining notes are on the crystal's structure and ground state.", "With spin–orbit coupling a gap in r²SCAN+U is usually too narrow, so it needn't be nearer the real one than the gap without.", "The magnetic orders were compared without spin–orbit coupling, which is strong on Ir, and can change which is lowest.", "r²SCAN+U can choose the wrong magnetic order, or give one to a crystal that really has none."], "caution": "The crystal's structure or ground state is in some doubt; see the notes after the results.", "structure": {"cell": {"a": 5.02, "c": 13.694}, "sites": [["Co", "3a", 0, 0, 0], ["Ir", "3b", 0, 0, 0.5], ["F", "18f", -0.0098, 0.3477, 0.7512]], "relaxed_in": "r²SCAN+U (U = 2.3 eV on Co)", "starting_structure": "a calculated one from the Open Quantum Materials Database"}, "values": {"has_imaginary_modes": false, "highest_frequency_cm-1": 638, "optical_frequencies_at_gamma_cm-1": [141, 147, 183, 191, 202, 211, 221, 223, 240, 246, 261, 273, 336, 351, 374, 512, 543, 551, 558, 562, 622], "highest_longitudinal_frequency_at_gamma_cm-1": 633, "frequencies_at_zone_boundary_cm-1": {"q = (0, 1/2, 1)": [59, 70, 91, 120, 130, 173, 173, 181, 194, 219, 232, 249, 261, 265, 275, 339, 359, 380, 501, 546, 565, 580, 597, 603], "q = (1/2, 0, 1/2)": [84, 95, 97, 109, 120, 125, 154, 179, 207, 212, 234, 255, 282, 301, 314, 317, 342, 346, 526, 537, 544, 570, 615, 627], "q = (0, 0, 3/2)": [86, 89, 101, 106, 117, 143, 165, 177, 202, 221, 228, 248, 300, 310, 310, 320, 330, 336, 525, 539, 541, 571, 615, 638]}, "dispersion_cm-1": {"(ζ, 0, 0)": {"ζ = 0": [0, 0, 0, 141, 147, 186, 197, 203, 211, 221, 224, 240, 248, 261, 273, 337, 358, 378, 512, 548, 551, 561, 622, 625], "ζ = 3/8*": [62, 64, 92, 122, 127, 144, 171, 177, 201, 220, 240, 250, 272, 288, 308, 311, 340, 368, 529, 537, 547, 570, 614, 622], "ζ = 3/4*": [57, 90, 109, 115, 121, 146, 165, 183, 186, 214, 240, 255, 271, 305, 315, 329, 334, 343, 523, 535, 557, 575, 611, 621], "ζ = 9/8*": [59, 67, 95, 119, 121, 162, 175, 186, 201, 219, 228, 251, 269, 288, 310, 314, 341, 365, 525, 539, 549, 568, 615, 633], "ζ = 3/2": [60, 68, 92, 111, 139, 164, 170, 186, 196, 225, 226, 248, 254, 267, 277, 344, 349, 384, 538, 546, 565, 581, 589, 605]}, "(ζ, ζ, 0)": {"ζ = 0": [0, 0, 0, 141, 147, 188, 194, 203, 212, 221, 224, 240, 247, 261, 273, 339, 359, 374, 512, 551, 552, 562, 622, 622], "ζ = 1/6*": [30, 66, 73, 126, 139, 156, 178, 189, 197, 217, 239, 246, 250, 291, 305, 324, 349, 362, 525, 542, 552, 565, 615, 624], "ζ = 1/4*": [49, 92, 104, 115, 127, 130, 165, 185, 196, 225, 240, 246, 254, 302, 310, 328, 335, 360, 528, 538, 552, 569, 611, 621], "ζ = 1/3*": [66, 86, 97, 123, 127, 137, 162, 181, 194, 232, 238, 243, 256, 289, 303, 323, 355, 362, 516, 542, 554, 574, 607, 614], "ζ = 1/2": [59, 70, 91, 120, 130, 173, 173, 181, 194, 219, 232, 249, 261, 265, 275, 339, 359, 380, 501, 546, 565, 580, 597, 603]}, "(0, 0, ζ)": {"ζ = 0": [0, 0, 0, 141, 147, 186, 201, 207, 214, 221, 224, 240, 251, 261, 273, 341, 353, 375, 512, 548, 551, 562, 622, 631], "ζ = 3/8*": [26, 27, 35, 137, 143, 185, 195, 201, 210, 218, 224, 249, 252, 272, 277, 339, 350, 371, 514, 547, 548, 564, 621, 633], "ζ = 3/4*": [50, 52, 68, 126, 132, 177, 180, 188, 209, 215, 225, 250, 270, 286, 291, 332, 342, 362, 518, 544, 545, 568, 618, 635], "ζ = 9/8*": [73, 75, 98, 112, 118, 158, 170, 180, 203, 219, 227, 249, 288, 298, 311, 324, 329, 349, 522, 541, 542, 570, 616, 637], "ζ = 3/2": [86, 89, 101, 106, 117, 143, 165, 177, 202, 221, 228, 248, 300, 310, 310, 320, 330, 336, 525, 539, 541, 571, 615, 638]}}, "density_of_states": {"bin_width_cm-1": 40, "percent_of_modes": [1, 6, 9, 9, 12, 8, 11, 7, 9, 3, 0, 0, 1, 11, 5, 8]}, "mean_frequency_cm-1": 299, "mean_frequency_by_element_cm-1": {"Co": 216, "Ir": 194, "F": 330}, "debye_temperature_of_the_mean_frequency_K": 574, "widest_gap_cm-1": 111, "branch_groups": [{"branches": 18, "range_cm-1": [0, 390], "kinetic_energy_percent": {"F": 69, "Co": 16, "Ir": 14}}, {"branches": 6, "range_cm-1": [501, 638], "kinetic_energy_percent": {"F": 92}}], "zero_point_energy_meV_per_atom": 55.6, "vibrational_free_energy_meV_per_atom": {"50 K": 55, "100 K": 53, "200 K": 41, "298 K": 21, "600 K": -79, "1000 K": -268}, "vibrational_entropy_J_per_K_mol_atoms": {"50 K": 2.0, "100 K": 6.6, "200 K": 15.9, "298 K": 23.4, "600 K": 39.0, "1000 K": 51.3}, "isochoric_heat_capacity_J_per_K_mol_atoms": {"50 K": 3.9, "100 K": 9.8, "200 K": 17.1, "298 K": 20.4, "600 K": 23.6, "1000 K": 24.4}, "isochoric_specific_heat_at_298_K_J_per_g_K": 0.448, "mean_on_site_force_constant_N_per_m": {"Co": 196, "Ir": 785, "F": 156}, "rms_displacement_along_one_axis_at_298_K_Å": {"Co": 0.091, "Ir": 0.081, "F": 0.115}, "rms_displacement_along_one_axis_at_0_K_Å": {"Co": 0.042, "Ir": 0.03, "F": 0.062}, "rms_displacement_by_axis_at_298_K_Å": {"Co": {"c": 0.09, "perpendicular to c": 0.091}, "Ir": {"c": 0.077, "perpendicular to c": 0.083}, "F": {"c": 0.118, "perpendicular to c": 0.113}}}, "ground_state": {"method": "r²SCAN+U", "program": "dft", "energy_above_hull_meV_per_atom": 0, "magnetic_order": "antiferromagnetic"}, "notes_on_the_results": {"notes": ["The zone's boundary is listed only where a wave doubles the cell. The softest mode there has 59% of its kinetic energy on Ir, 24% on F and 17% on Co.", "The forces are those of its calculated antiferromagnetic order at 0 K.", "The remaining notes are on the crystal's structure and ground state.", "In its magnetic order, a distortion strains the crystal by up to 1.2% and shifts atoms by up to 0.03 Å, which is averaged out in the structure that is given.", "The crystal has moments on Ir, which has no U, and in our tests on such compounds the gap in r²SCAN+U was typically a third of HSE06's."]}, "run_times": {"this_property": ["r²SCAN+U single point, 124 runs (spin-polarised): from 27 s (16 atoms, 320 k-points) to 3.5 min (32 atoms, 160 k-points) on 16 vCPUs (AMD EPYC), summing to 3.5 h.", "PBEsol+U single point, 4 runs (16 atoms, spin-polarised): from 8 s (24 k-points, light settings) to 12 s (54 k-points) on 4 vCPUs (AMD EPYC), summing to 41 s.", "PBEsol+U single point, 2 runs (16 atoms, spin-polarised): 15 s (192 k-points) and 15 s (200 k-points) on 16 vCPUs (AMD EPYC).", "PBEsol+U search for the lowest filling of the orbitals, 2 runs (16 atoms, 18 k-points, spin-polarised, light settings): 8 to 40 s each on 4 vCPUs (AMD EPYC).", "PBEsol+U relaxation (16 atoms, 90 k-points, spin-polarised, 8 steps): 12 s on 16 vCPUs (AMD EPYC).", "PBEsol+U single point with band energies, 2 runs (16 atoms, 200 k-points, spin-polarised): 16 s (bands at 74 k-points) and 30 s (bands at 304 k-points) on 16 vCPUs (AMD EPYC).", "PBEsol+U DFPT permittivity and Born charges with their ground state (16 atoms, 108 k-points, further k-points of its own for the field's response, spin-polarised): 3.2 min on 16 vCPUs (AMD EPYC).", "phonopy, phonon spectrum and thermal properties from given force constants (8 atoms): 3 s on 4 vCPUs (AMD EPYC).", "phonopy, phonon density of states from given force constants (8 atoms): 3 s on 4 vCPUs (AMD EPYC).", "phonopy, phonon dispersion from given force constants (8 atoms): 1 s on 4 vCPUs (AMD EPYC).", "Together these used 58 vCPU-hours."]}}